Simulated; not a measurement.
{"material": "amorphous Hf₀.₇Al₀.₃O₁.₈₅ on AlGaAs₂", "family": "amorphous insulators on silicon, germanium and other cubic channels", "design": {"channel": "AlGaAs2", "host": "Hf", "guest": "Al", "share": 0.3, "nitrogen": 0}, "what": "one periodic stack of amorphous Hf₀.₇Al₀.₃O₁.₈₅ and AlGaAs₂(001), with two interfaces", "formula": "Al38Ga24Hf33As40O99", "method": "A stack is periodic, with two abrupt interfaces on AlGaAs₂(001), and has no native oxide, interlayer, hydrogen or fixed charge. Both of the channel's faces end in Al and Ga. The insulator has just enough extra anions to take the electrons of the faces' cut bonds. The channel is an unstrained, ordered cell of eight atoms, and not a random alloy. The insulator was melted and quenched between the faces by the learned potential PET-MAD, with every mass set to 25 u, under restraints that keep the channel whole, its back bonds free of anions, the anions apart and the film unpolarised. Then r²SCAN relaxed it for up to about eight steps at one k-point, with the channel's inner planes held, and lined up the two sides by the potentials at their atoms. The insulator's edges are medians over 6 cells of the glass alone, which PET-MAD quenched and r²SCAN relaxed. They are from PBE0 with 1/ε∞ of exact exchange, in one snapshot of PET-MAD's zero-point and 300 K vibrations. The channel's edges are HSE06's at r²SCAN's lattice, with the valence edge raised as spin–orbit coupling raises r²SCAN's. The code is our DFT code, but for the channel's lattice and spin–orbit shift and the glass's ε∞, which are VASP's.", "check_against_measurements": {"summary": "This method failed its check, against internal photoemission from one group on 12 channels and photoemission from seven groups on silicon. Between channels, a change in the insulator's conduction edge over the channel's valence edge was 0.68 eV off (root mean square), where 0.5 was allowed and predicting no change gives 0.70. A change of insulator was 0.69 eV off for electrons, against 0.64, and 0.87 for holes, against 0.92. Without silica, both were about twice as far off as predicting no change. Against internal photoemission, the conduction edges of insulators other than silica lay 0.5 eV too low on silicon, on average, and 0.5 eV too high on germanium. Barriers for holes were 0.7 eV too high on average, and Al₂O₃'s and HfO₂'s on silicon 0.9 to 2.3 eV too high. Nine of the alloy channels weren't compared, SiGe among them. The channel's gap, which the barrier for electrons subtracts, is unchecked, as are the density, the permittivity and the bonds.", "properties": {}}, "caveats": ["The potential feels no long-range field, and it sets where the ions near the interface end up, and so the interface's dipole. Melting eight pairs again in r²SCAN moved their mean barriers by up to 0.7 eV, and the standard errors leave that out.", "A stack has a gap if r²SCAN gives it over 0.3 eV at its one k-point. The others are averaged in, and the mean is unsound if they are the majority.", "By our own rule, a cell is partly crystallised if its cations' strongest Bragg peak is over half a perfect crystal's. Glassy ones have 0.15 to 0.4 of it, and some lie between.", "The hybrid's gaps of these glasses can miss those of real films by about 2 eV either way. Silica's is 9.9 eV against a measured 8.9 (Afanas'ev and Stesmans, 2000)."], "this_stack": {"electron_barrier_ev": 1.32, "hole_barrier_ev": 3.32, "r2scan_gap_at_one_k_point_ev": 1.795}, "mean_of_all_stacks": {"electron_barrier_ev": 1.351, "hole_barrier_ev": 3.29, "percent_with_a_gap": 100.0}, "partly_crystallised": false, "strongest_bragg_peak_of_the_cations": 0.262, "mean_atom_of_the_channel_faces": {"bonds_to_insulator_anions": 2.188, "bonds_to_insulator_cations": 0.312, "bonds_along_the_face": 0.0, "share_with_under_four_bonds": 0.0}, "largest_force_left_ev_angstrom": 0.045, "quench_ps": 14.1, "structure_from_learned_potential": {"lattice_angstrom": [[11.347, 0.0, 0.0], [0.0, 11.347, 0.0], [0.0, 0.0, 30.821]], "sites_fractional": [["Al", 0.9916, 0.9763, 0.4869], ["Ga", 0.2705, 0.2689, 0.446], ["Al", 0.0284, 0.5236, 0.4593], ["Ga", 0.2462, 0.7242, 0.4509], ["Al", 0.5421, 0.0515, 0.4812], ["Ga", 0.7726, 0.2436, 0.4495], ["Al", 0.5014, 0.4669, 0.4719], ["Ga", 0.7704, 0.7854, 0.4686], ["As", 0.1208, 0.3811, 0.4102], ["As", 0.3949, 0.1167, 0.4168], ["As", 0.1191, 0.8792, 0.4199], ["As", 0.3883, 0.6079, 0.4121], ["As", 0.6322, 0.3788, 0.4147], ["As", 0.9026, 0.1073, 0.4163], ["As", 0.6192, 0.8841, 0.4206], ["As", 0.8766, 0.635, 0.4204], ["Al", 0.9986, 0.2456, 0.3676], ["Ga", 0.2505, 0.9974, 0.3716], ["Al", 0.0022, 0.7554, 0.3703], ["Ga", 0.2541, 0.5053, 0.3658], ["Al", 0.5058, 0.2513, 0.3688], ["Ga", 0.7524, 0.9996, 0.3712], ["Al", 0.5034, 0.7517, 0.3704], ["Ga", 0.7523, 0.5077, 0.3701], ["As", 0.1246, 0.125, 0.3221], ["As", 0.3754, 0.375, 0.3221], ["As", 0.1246, 0.625, 0.3221], ["As", 0.3754, 0.875, 0.3221], ["As", 0.6246, 0.125, 0.3221], ["As", 0.8754, 0.375, 0.3221], ["As", 0.6246, 0.625, 0.3221], ["As", 0.8754, 0.875, 0.3221], ["Al", 0.0, 0.0, 0.2761], ["Ga", 0.25, 0.25, 0.2761], ["Al", 0.0, 0.5, 0.2761], ["Ga", 0.25, 0.75, 0.2761], ["Al", 0.5, 0.0, 0.2761], ["Ga", 0.75, 0.25, 0.2761], ["Al", 0.5, 0.5, 0.2761], ["Ga", 0.75, 0.75, 0.2761], ["As", 0.1246, 0.375, 0.2301], ["As", 0.3754, 0.125, 0.2301], ["As", 0.1246, 0.875, 0.2301], ["As", 0.3754, 0.625, 0.2301], ["As", 0.6246, 0.375, 0.2301], ["As", 0.8754, 0.125, 0.2301], ["As", 0.6246, 0.875, 0.2301], ["As", 0.8754, 0.625, 0.2301], ["Al", 0.0, 0.25, 0.1841], ["Ga", 0.25, 0.0, 0.1841], ["Al", 0.0, 0.75, 0.1841], ["Ga", 0.25, 0.5, 0.1841], ["Al", 0.5, 0.25, 0.1841], ["Ga", 0.75, 0.0, 0.1841], ["Al", 0.5, 0.75, 0.1841], ["Ga", 0.75, 0.5, 0.1841], ["As", 0.1246, 0.125, 0.1381], ["As", 0.3754, 0.375, 0.1381], ["As", 0.1246, 0.625, 0.1381], ["As", 0.3754, 0.875, 0.1381], ["As", 0.6246, 0.125, 0.1381], ["As", 0.8754, 0.375, 0.1381], ["As", 0.6246, 0.625, 0.1381], ["As", 0.8754, 0.875, 0.1381], ["Al", 0.9961, 0.0028, 0.0903], ["Ga", 0.2536, 0.2476, 0.0953], ["Al", 0.9981, 0.5054, 0.0929], ["Ga", 0.2422, 0.7543, 0.092], ["Al", 0.5038, 0.0031, 0.0916], ["Ga", 0.745, 0.2518, 0.09], ["Al", 0.4976, 0.5063, 0.09], ["Ga", 0.7484, 0.753, 0.0919], ["As", 0.1263, 0.3703, 0.0545], ["As", 0.3885, 0.1421, 0.0471], ["As", 0.1177, 0.8777, 0.0423], ["As", 0.3691, 0.6373, 0.0468], ["As", 0.6235, 0.3823, 0.0408], ["As", 0.8662, 0.1244, 0.0431], ["As", 0.6231, 0.876, 0.0446], ["As", 0.8817, 0.6401, 0.0459], ["Al", 0.9857, 0.2744, 0.007], ["Ga", 0.2709, 0.0001, 0.0101], ["Al", 0.9756, 0.7744, 0.99], ["Ga", 0.2507, 0.49, 0.0094], ["Al", 0.4727, 0.2878, 0.9939], ["Ga", 0.7567, 0.9811, 0.9959], ["Al", 0.4726, 0.7804, 0.9993], ["Ga", 0.7673, 0.5024, 0.001], ["O", 0.0551, 0.1066, 0.5996], ["O", 0.9199, 0.8032, 0.8827], ["O", 0.4788, 0.7804, 0.5817], ["Hf", 0.5108, 0.7616, 0.5171], ["O", 0.744, 0.8989, 0.8648], ["Al", 0.884, 0.3967, 0.543], ["O", 0.9831, 0.7015, 0.6466], ["Hf", 0.7348, 0.9117, 0.5571], ["O", 0.0551, 0.4003, 0.798], ["O", 0.4151, 0.3645, 0.6773], ["Hf", 0.0478, 0.904, 0.8518], ["O", 0.3704, 0.3772, 0.4784], ["Hf", 0.8377, 0.1268, 0.7122], ["O", 0.8189, 0.828, 0.6069], ["O", 0.1466, 0.5207, 0.9661], ["O", 0.566, 0.3774, 0.5186], ["O", 0.2155, 0.7289, 0.6723], ["Al", 0.6764, 0.6532, 0.6946], ["O", 0.0281, 0.6898, 0.9463], ["O", 0.875, 0.5766, 0.8379], ["O", 0.1319, 0.751, 0.8593], ["O", 0.0454, 0.219, 0.961], ["O", 0.7327, 0.7764, 0.7904], ["O", 0.3873, 0.9035, 0.9827], ["Hf", 0.7412, 0.9601, 0.7932], ["Hf", 0.7905, 0.7227, 0.8474], ["Al", 0.6036, 0.4994, 0.8471], ["Al", 0.8457, 0.9247, 0.913], ["Hf", 0.3697, 0.7318, 0.6993], ["Al", 0.5403, 0.672, 0.6153], ["O", 0.3244, 0.3351, 0.8876], ["O", 0.3295, 0.7835, 0.503], ["Hf", 0.4341, 0.9676, 0.6167], ["Hf", 0.5234, 0.7517, 0.7949], ["O", 0.8125, 0.7184, 0.7018], ["O", 0.6975, 0.7543, 0.5255], ["O", 0.0009, 0.1122, 0.5189], ["Hf", 0.8021, 0.3886, 0.6982], ["Al", 0.0018, 0.9279, 0.7557], ["O", 0.1247, 0.8774, 0.7911], ["O", 0.6691, 0.1408, 0.48], ["O", 0.5063, 0.2756, 0.8377], ["O", 0.0054, 0.8071, 0.7201], ["O", 0.1107, 0.2285, 0.8666], ["O", 0.4391, 0.6097, 0.6553], ["O", 0.2814, 0.3592, 0.7935], ["Hf", 0.6564, 0.2424, 0.7954], ["O", 0.499, 0.2783, 0.937], ["O", 0.1621, 0.2427, 0.6702], ["O", 0.3346, 0.5504, 0.7342], ["Hf", 0.1811, 0.4736, 0.7529], ["Hf", 0.1032, 0.1213, 0.915], ["O", 0.5319, 0.5437, 0.5847], ["Al", 0.4404, 0.2296, 0.8867], ["Hf", 0.3541, 0.4999, 0.6074], ["Al", 0.6288, 0.4358, 0.5678], ["O", 0.0598, 0.4795, 0.8911], ["O", 0.1719, 0.7468, 0.5806], ["O", 0.4988, 0.8633, 0.9006], ["O", 0.9657, 0.0193, 0.8997], ["Al", 0.2352, 0.843, 0.5421], ["O", 0.5318, 0.4931, 0.897], ["Hf", 0.601, 0.9938, 0.8809], ["Hf", 0.1128, 0.0756, 0.6618], ["O", 0.2394, 0.058, 0.9542], ["Al", 0.1174, 0.7758, 0.6332], ["O", 0.7096, 0.2392, 0.6787], ["O", 0.1211, 0.9282, 0.5192], ["O", 0.6135, 0.9746, 0.6038], ["O", 0.4891, 0.1358, 0.6352], ["O", 0.7152, 0.3977, 0.8288], ["Hf", 0.9713, 0.5146, 0.9455], ["Hf", 0.1804, 0.632, 0.9064], ["O", 0.4259, 0.3471, 0.5923], ["O", 0.5643, 0.9164, 0.8122], ["O", 0.4999, 0.513, 0.8039], ["O", 0.9941, 0.4649, 0.5111], ["O", 0.8334, 0.9469, 0.7324], ["O", 0.2938, 0.7676, 0.9202], ["Hf", 0.9787, 0.6342, 0.7098], ["O", 0.1128, 0.6314, 0.7625], ["Hf", 0.17, 0.0896, 0.5465], ["Al", 0.6512, 0.2381, 0.5252], ["O", 0.5305, 0.6925, 0.9597], ["O", 0.9477, 0.6863, 0.5521], ["Hf", 0.3349, 0.9377, 0.9169], ["O", 0.8118, 0.0401, 0.657], ["Hf", 0.8606, 0.6337, 0.6016], ["O", 0.2693, 0.5361, 0.5553], ["O", 0.2207, 0.4089, 0.629], ["O", 0.132, 0.6271, 0.4807], ["Hf", 0.3821, 0.2797, 0.5337], ["Hf", 0.8827, 0.4388, 0.8005], ["Al", 0.4112, 0.4248, 0.9257], ["O", 0.8838, 0.4981, 0.6587], ["O", 0.8564, 0.9071, 0.5018], ["O", 0.0205, 0.0575, 0.7199], ["O", 0.1924, 0.9809, 0.8787], ["O", 0.525, 0.6044, 0.4947], ["O", 0.3934, 0.7279, 0.8387], ["O", 0.4989, 0.1554, 0.5268], ["O", 0.7132, 0.0055, 0.9359], ["O", 0.5521, 0.6835, 0.7293], ["Hf", 0.8822, 0.8675, 0.6695], ["Hf", 0.3299, 0.2411, 0.6413], ["O", 0.7893, 0.0881, 0.5707], ["Hf", 0.6699, 0.1408, 0.624], ["O", 0.3358, 0.5586, 0.9185], ["O", 0.443, 0.8588, 0.6655], ["O", 0.2728, 0.2008, 0.5808], ["O", 0.6951, 0.1039, 0.7552], ["Al", 0.9295, 0.1544, 0.5676], ["O", 0.2838, 0.0536, 0.6533], ["O", 0.2399, 0.1966, 0.5013], ["O", 0.6604, 0.2817, 0.5831], ["O", 0.0856, 0.478, 0.6993], ["O", 0.7761, 0.493, 0.5683], ["O", 0.8742, 0.879, 0.9698], ["O", 0.3716, 0.4023, 0.9825], ["O", 0.6211, 0.661, 0.854], ["O", 0.678, 0.6696, 0.6376], ["O", 0.6847, 0.1102, 0.8379], ["O", 0.5251, 0.3265, 0.7575], ["Hf", 0.0999, 0.5938, 0.5464], ["O", 0.4397, 0.0782, 0.89], ["O", 0.9339, 0.2708, 0.6827], ["O", 0.8018, 0.559, 0.9459], ["O", 0.3002, 0.9631, 0.5696], ["O", 0.8096, 0.2979, 0.7605], ["O", 0.0488, 0.9117, 0.6448], ["O", 0.9073, 0.3997, 0.9914], ["Hf", 0.173, 0.3847, 0.851], ["Al", 0.432, 0.3724, 0.802], ["Hf", 0.4877, 0.4684, 0.7174], ["O", 0.6567, 0.4959, 0.6994], ["Hf", 0.4657, 0.6775, 0.9016], ["O", 0.0228, 0.5135, 0.5971], ["O", 0.9223, 0.9632, 0.8067], ["O", 0.941, 0.3024, 0.5846], ["O", 0.8711, 0.5182, 0.7448], ["Hf", 0.2278, 0.723, 0.8047], ["O", 0.3614, 0.7845, 0.7619], ["Hf", 0.0452, 0.3808, 0.6423], ["O", 0.7976, 0.3004, 0.5102], ["O", 0.5697, 0.9359, 0.5184], ["O", 0.224, 0.5599, 0.8385]]}, "structure_after_r2scan": {"lattice_angstrom": [[11.347, 0.0, 0.0], [0.0, 11.347, 0.0], [0.0, 0.0, 30.821]], "sites_fractional": [["Al", 0.9901, 0.9709, 0.4857], ["Ga", 0.2664, 0.264, 0.4462], ["Al", 0.0241, 0.5185, 0.4589], ["Ga", 0.2427, 0.7177, 0.4511], ["Al", 0.543, 0.0412, 0.4778], ["Ga", 0.7716, 0.2387, 0.4484], ["Al", 0.4969, 0.4601, 0.471], ["Ga", 0.7687, 0.7792, 0.468], ["As", 0.1193, 0.3779, 0.4103], ["As", 0.3917, 0.1142, 0.4163], ["As", 0.1191, 0.8744, 0.4195], ["As", 0.3857, 0.6043, 0.412], ["As", 0.6316, 0.3745, 0.4144], ["As", 0.9029, 0.1044, 0.4157], ["As", 0.6222, 0.8807, 0.4192], ["As", 0.8738, 0.6319, 0.4198], ["Al", 0.9975, 0.2443, 0.3673], ["Ga", 0.2492, 0.996, 0.3712], ["Al", 0.0006, 0.7527, 0.3701], ["Ga", 0.2514, 0.5021, 0.3657], ["Al", 0.5036, 0.2492, 0.3687], ["Ga", 0.7525, 0.9989, 0.3706], ["Al", 0.5014, 0.7496, 0.3705], ["Ga", 0.7506, 0.5051, 0.3697], ["As", 0.1246, 0.125, 0.3221], ["As", 0.3754, 0.375, 0.3221], ["As", 0.1246, 0.625, 0.3221], ["As", 0.3754, 0.875, 0.3221], ["As", 0.6246, 0.125, 0.3221], ["As", 0.8754, 0.375, 0.3221], ["As", 0.6246, 0.625, 0.3221], ["As", 0.8754, 0.875, 0.3221], ["Al", 0.0, 0.0, 0.2761], ["Ga", 0.25, 0.25, 0.2761], ["Al", 0.0, 0.5, 0.2761], ["Ga", 0.25, 0.75, 0.2761], ["Al", 0.5, 0.0, 0.2761], ["Ga", 0.75, 0.25, 0.2761], ["Al", 0.5, 0.5, 0.2761], ["Ga", 0.75, 0.75, 0.2761], ["As", 0.1246, 0.375, 0.2301], ["As", 0.3754, 0.125, 0.2301], ["As", 0.1246, 0.875, 0.2301], ["As", 0.3754, 0.625, 0.2301], ["As", 0.6246, 0.375, 0.2301], ["As", 0.8754, 0.125, 0.2301], ["As", 0.6246, 0.875, 0.2301], ["As", 0.8754, 0.625, 0.2301], ["Al", 0.0, 0.25, 0.1841], ["Ga", 0.25, 0.0, 0.1841], ["Al", 0.0, 0.75, 0.1841], ["Ga", 0.25, 0.5, 0.1841], ["Al", 0.5, 0.25, 0.1841], ["Ga", 0.75, 0.0, 0.1841], ["Al", 0.5, 0.75, 0.1841], ["Ga", 0.75, 0.5, 0.1841], ["As", 0.1246, 0.125, 0.1381], ["As", 0.3754, 0.375, 0.1381], ["As", 0.1246, 0.625, 0.1381], ["As", 0.3754, 0.875, 0.1381], ["As", 0.6246, 0.125, 0.1381], ["As", 0.8754, 0.375, 0.1381], ["As", 0.6246, 0.625, 0.1381], ["As", 0.8754, 0.875, 0.1381], ["Al", 0.9954, 0.0025, 0.0901], ["Ga", 0.2534, 0.2466, 0.0953], ["Al", 0.9989, 0.5028, 0.0926], ["Ga", 0.2421, 0.754, 0.0924], ["Al", 0.5035, 0.002, 0.091], ["Ga", 0.7444, 0.251, 0.0901], ["Al", 0.4972, 0.5056, 0.0901], ["Ga", 0.7469, 0.7527, 0.092], ["As", 0.12, 0.3615, 0.053], ["As", 0.386, 0.1402, 0.0455], ["As", 0.1154, 0.8753, 0.0415], ["As", 0.3651, 0.633, 0.0464], ["As", 0.6197, 0.3797, 0.0395], ["As", 0.8605, 0.1193, 0.0422], ["As", 0.6182, 0.8698, 0.0429], ["As", 0.877, 0.6343, 0.0453], ["Al", 0.9788, 0.2655, 0.0046], ["Ga", 0.2681, 0.9976, 0.0087], ["Al", 0.9679, 0.7709, 0.9921], ["Ga", 0.2459, 0.4839, 0.0104], ["Al", 0.4669, 0.2873, 0.9927], ["Ga", 0.7512, 0.9756, 0.9943], ["Al", 0.4675, 0.7715, 0.9975], ["Ga", 0.7625, 0.499, 0.9989], ["O", 0.0552, 0.1002, 0.5996], ["O", 0.9131, 0.7849, 0.8809], ["O", 0.476, 0.7728, 0.5816], ["Hf", 0.5066, 0.7522, 0.5175], ["O", 0.7359, 0.8806, 0.8643], ["Al", 0.8795, 0.3874, 0.5422], ["O", 0.9786, 0.6898, 0.6455], ["Hf", 0.7319, 0.9019, 0.5563], ["O", 0.0433, 0.3828, 0.7972], ["O", 0.4091, 0.3593, 0.6769], ["Hf", 0.0429, 0.8829, 0.851], ["O", 0.3667, 0.3703, 0.4779], ["Hf", 0.8321, 0.1156, 0.7115], ["O", 0.8105, 0.815, 0.6063], ["O", 0.1392, 0.5197, 0.9677], ["O", 0.5619, 0.3688, 0.5173], ["O", 0.213, 0.73, 0.6689], ["Al", 0.6698, 0.6376, 0.6944], ["O", 0.0199, 0.6878, 0.9481], ["O", 0.8674, 0.5638, 0.8335], ["O", 0.1315, 0.7267, 0.8578], ["O", 0.0341, 0.2076, 0.958], ["O", 0.7266, 0.7622, 0.7897], ["O", 0.3839, 0.8978, 0.9811], ["Hf", 0.737, 0.9459, 0.7922], ["Hf", 0.7791, 0.7045, 0.8465], ["Al", 0.5875, 0.4807, 0.8429], ["Al", 0.8397, 0.909, 0.9115], ["Hf", 0.3631, 0.7211, 0.6974], ["Al", 0.5353, 0.6622, 0.6146], ["O", 0.3167, 0.3194, 0.8844], ["O", 0.3269, 0.7764, 0.5023], ["Hf", 0.43, 0.956, 0.6172], ["Hf", 0.5137, 0.7431, 0.7932], ["O", 0.8049, 0.7054, 0.7009], ["O", 0.6951, 0.7456, 0.5244], ["O", 0.9991, 0.1043, 0.5186], ["Hf", 0.7961, 0.3763, 0.6964], ["Al", 0.9938, 0.915, 0.7547], ["O", 0.1154, 0.861, 0.7901], ["O", 0.6676, 0.1338, 0.477], ["O", 0.4995, 0.2518, 0.8366], ["O", 0.9981, 0.7976, 0.7176], ["O", 0.0995, 0.2208, 0.8655], ["O", 0.4322, 0.6034, 0.6534], ["O", 0.27, 0.3288, 0.7898], ["Hf", 0.6485, 0.2244, 0.7931], ["O", 0.4897, 0.2705, 0.9361], ["O", 0.1578, 0.23, 0.6697], ["O", 0.3258, 0.5407, 0.7303], ["Hf", 0.1777, 0.462, 0.7541], ["Hf", 0.0942, 0.109, 0.9127], ["O", 0.5265, 0.5355, 0.583], ["Al", 0.4343, 0.2165, 0.8867], ["Hf", 0.3511, 0.4882, 0.6086], ["Al", 0.6224, 0.4248, 0.5672], ["O", 0.0637, 0.4817, 0.8897], ["O", 0.1597, 0.742, 0.5784], ["O", 0.4911, 0.8491, 0.8964], ["O", 0.9594, 0.003, 0.897], ["Al", 0.2309, 0.8352, 0.5412], ["O", 0.5176, 0.4797, 0.8933], ["Hf", 0.5963, 0.9809, 0.8797], ["Hf", 0.1106, 0.0632, 0.6622], ["O", 0.2337, 0.0521, 0.952], ["Al", 0.108, 0.7698, 0.6313], ["O", 0.7044, 0.2278, 0.677], ["O", 0.1211, 0.9228, 0.5169], ["O", 0.6078, 0.966, 0.6012], ["O", 0.4856, 0.1243, 0.6353], ["O", 0.7033, 0.3839, 0.8254], ["Hf", 0.9659, 0.5073, 0.9444], ["Hf", 0.1705, 0.6373, 0.9138], ["O", 0.4251, 0.3375, 0.5917], ["O", 0.5574, 0.9052, 0.8099], ["O", 0.4859, 0.4814, 0.7987], ["O", 0.9891, 0.457, 0.51], ["O", 0.8283, 0.9346, 0.732], ["O", 0.2925, 0.7585, 0.9219], ["Hf", 0.9725, 0.6216, 0.7087], ["O", 0.1013, 0.6239, 0.7577], ["Hf", 0.1688, 0.0817, 0.5465], ["Al", 0.6478, 0.2291, 0.5229], ["O", 0.5178, 0.6799, 0.957], ["O", 0.94, 0.6747, 0.5516], ["Hf", 0.331, 0.9303, 0.9164], ["O", 0.8021, 0.0271, 0.6569], ["Hf", 0.8536, 0.6217, 0.6012], ["O", 0.2658, 0.5355, 0.5578], ["O", 0.2158, 0.3903, 0.6256], ["O", 0.1283, 0.6205, 0.4805], ["Hf", 0.3826, 0.2689, 0.5332], ["Hf", 0.8734, 0.4218, 0.7982], ["Al", 0.397, 0.414, 0.9227], ["O", 0.8742, 0.4861, 0.6567], ["O", 0.8546, 0.9002, 0.5001], ["O", 0.0144, 0.0455, 0.7197], ["O", 0.1858, 0.9633, 0.8779], ["O", 0.5233, 0.5983, 0.4925], ["O", 0.3837, 0.7086, 0.8363], ["O", 0.4984, 0.1452, 0.5239], ["O", 0.7078, 0.9949, 0.9335], ["O", 0.5463, 0.6675, 0.7299], ["Hf", 0.8738, 0.8556, 0.6689], ["Hf", 0.3276, 0.2306, 0.6415], ["O", 0.7888, 0.0762, 0.5701], ["Hf", 0.6646, 0.1302, 0.6228], ["O", 0.3169, 0.5431, 0.9092], ["O", 0.4459, 0.848, 0.6661], ["O", 0.2792, 0.1848, 0.5806], ["O", 0.6878, 0.0877, 0.7532], ["Al", 0.9281, 0.1443, 0.5676], ["O", 0.2805, 0.04, 0.6536], ["O", 0.2371, 0.1901, 0.5012], ["O", 0.6557, 0.2694, 0.5812], ["O", 0.0796, 0.4678, 0.6977], ["O", 0.77, 0.4821, 0.5671], ["O", 0.8669, 0.8712, 0.9688], ["O", 0.3644, 0.4005, 0.9799], ["O", 0.6078, 0.6418, 0.8492], ["O", 0.6719, 0.654, 0.6374], ["O", 0.6828, 0.0931, 0.8359], ["O", 0.5139, 0.2967, 0.7552], ["Hf", 0.0943, 0.5848, 0.5467], ["O", 0.4359, 0.0656, 0.8902], ["O", 0.9287, 0.2586, 0.6815], ["O", 0.7981, 0.5544, 0.9427], ["O", 0.2971, 0.9521, 0.5696], ["O", 0.8021, 0.2802, 0.7587], ["O", 0.0371, 0.9043, 0.6427], ["O", 0.9007, 0.3914, 0.9881], ["Hf", 0.1642, 0.3757, 0.8492], ["Al", 0.4186, 0.3381, 0.7999], ["Hf", 0.4818, 0.4536, 0.7214], ["O", 0.6473, 0.4806, 0.6996], ["Hf", 0.4554, 0.6633, 0.8987], ["O", 0.0185, 0.5016, 0.5964], ["O", 0.9165, 0.9468, 0.8063], ["O", 0.9358, 0.2924, 0.5834], ["O", 0.8638, 0.5019, 0.7429], ["Hf", 0.2199, 0.7069, 0.8007], ["O", 0.3545, 0.7753, 0.7602], ["Hf", 0.0421, 0.3693, 0.6422], ["O", 0.7932, 0.2937, 0.5082], ["O", 0.5668, 0.9246, 0.5151], ["O", 0.2192, 0.5322, 0.8171]]}, "definitions": "The barrier for holes is the channel's valence edge less the insulator's, and that for electrons is the insulator's conduction edge less the channel's. By our own rule, the glass's valence edge passes over one filled level for every 20 anions, which in oxides usually puts it 0.2 to 0.7 eV under the highest, and with nitrogen can put it further. Its conduction edge passes over up to as many empty levels that are spread over fewer than ten atoms.", "run_times": ["r²SCAN and HSE06 on the channel's crystal in our DFT code (8 atoms): 41 s on 16 vCPUs (AMD EPYC).", "melt, quench and vibrations of the glass with PET-MAD, 6 runs (114 atoms): 2,317 to 2,909 s each on 4 vCPUs (AMD EPYC).", "r²SCAN relaxation of the glass in our DFT code, 6 runs (114 atoms): 196 to 564 s each on 16 vCPUs (AMD EPYC, Intel Xeon).", "levels of the glass in our DFT code, once with HSE06 and twice with dielectric-dependent PBE0, 6 runs (114 atoms): 466 to 752 s each on 16 vCPUs (AMD EPYC).", "melt and quench of the insulator on the channel with PET-MAD, 10 runs (234 atoms): 655 to 1,083 s each on 16 vCPUs (AMD EPYC, Intel Xeon).", "r²SCAN relaxation of the stack in our DFT code, 10 runs (234 atoms): 246 to 493 s each on 16 vCPUs (AMD EPYC, Intel Xeon)."]}